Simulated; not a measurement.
{"film": "amorphous Ga–Zn oxide (Ga:Zn = 2:1)", "defect": "one H in an oxygen vacancy", "method": "Plane-wave PAW DFT in VASP 6.6.1, with the potentials In_d, Ga_d_GW, Zn, O and H, at 450 eV, in a periodic amorphous cell of about 72 metal atoms, made self-consistent at the one k-point (¼, ¼, ¼). Each run begins with a rough one in PBEsol, which in a charged cell gives a BRMIX warning, as it starts from neutral atoms. Every run is a single point at a structure that r²SCAN relaxed in our DFT code, in a cell that a learned potential had quenched. A defect's structure is a minimum from a search about one site. It needn't be the lowest there, nor its charge the stable one. The cell has one defect for about 100 O, and a uniform background cancels any charge. Its O are matched to the perfect film's by the least movement, which also names any vacant site, and a distance from the defect is from the nearest of that site and its H. r²SCAN and LAK are meta-GGAs, and HSE06 is a screened hybrid. A hyperfine coupling, as ESR or ENDOR sees it, is between the cell's one unpaired electron and a nucleus, with the atoms at rest, scalar relativity and no spin–orbit coupling. It has an isotropic (Fermi contact) part and a dipolar one, and its principal values include both. The core's polarisation is included for O, and left out for the metals. The nuclear g-factors are 5.586 for ¹H, −0.758 for ¹⁷O, 1.231 for ¹¹⁵In, 1.344 for ⁶⁹Ga and 0.350 for ⁶⁷Zn, from PySCF's table. An atom's spin is that within its own sphere, so the atoms' spins add up to less than one, and H's small sphere holds only about 37% of a neutral H atom's. The spread is the share of the atoms over which the spin lies, by the participation ratio of their spins' sizes. The pattern's standard deviation is that in field of all the ESR lines together, resolved splittings included, from the couplings of all the cell's In, Ga and H, taken as those isotopes, over all directions, at a g of 2 and in a much greater field. It isn't one line's width, and where one nucleus gives most of it, ESR may see separate lines. In, Ga and Zn count as bonded to O within 2.65, 2.35 and 2.5 Å, and to H within 2.45, 2.2 and 2.25, and H to O within 1.3.", "film's_making": "The film is modelled by 8 cubic, periodic and stoichiometric cells of 168 atoms, with no surface and no hydrogen of their own. A learned potential cooled each from a melt, at 10 K/ps from 1,900 to 700 K, at no pressure. r²SCAN relaxed the cells to zero pressure, though a cube keeps a shear stress of about 1 GPa, and aged them: it put a vacancy (neutral, and +2) or a proton at each O, or a hydride beside each metal atom, relaxed, undid that and relaxed again, and kept any form that was over 0.04 eV lower with no O–O or metal–metal bond. A wider search can still find lower ones. A sputtered or ALD film isn't made so, and its structure may differ.", "known_errors": "Such a form is almost never the stable one, and many sites have none. Of about 2,100, 99% lay over the mean of the two neighbouring charges in HSE06, and a neutral H atom by 1.7 to 3.2 eV. In eight small radicals in r²SCAN, each element's largest principal values were on average within 3% of those of PySCF with all electrons. In another, whose spin lies in a p orbital of O, r²SCAN's isotropic part there was 50% too large, and HSE06's 4%. At a Zn with spin in its d shell, the core's term that is left out can exceed the isotropic coupling. In six defects' cells in r²SCAN, four k-points moved the largest isotropic coupling by at most 3%, though in three the gap closed, so a larger cell, which wasn't tried, might not hold the electron so. LAK's and HSE06's values are at r²SCAN's structure, and would differ at their own. No second code has repeated a film.", "lab_check": "Against the largest principal values at ten nuclei, of interstitial Zn in ZnSe, H in CaF₂, muonium in MgO and the radicals ZnH, GaO and InO, HSE06's median miss was 5%, with eight within 30%, which passes our bars of 15% and three quarters. r²SCAN's was 5%, and LAK's 6%. But the only Ga and In among them, in GaO and InO, were 46 and 68% too small in HSE06, 30 and 44% in r²SCAN, and 10 and 12% in LAK. We found no measured coupling of a vacancy, or in a film.", "series": "Hyperfine couplings: single H atoms in oxygen vacancies in amorphous Ga–Zn oxide (Ga:Zn = 2:1)", "cell": {"name": "cell 4, site 161", "atoms_with_no_defect": "Ga48 Zn24 O96", "side_Å": 12.8, "film's_density_g/cm³": 5.08}, "charge": "0", "hydrogen_is": "H on metal", "metals_about_the_vacant_site_in_the_perfect_film": "Ga2Zn", "atoms_within_4_Å_of_the_defect_or_described_below,_by_their_numbers_in_this_cell,_xyz_in_Å": "the vacant site: 0.28 0.20 -0.08; H 167: 0.00 0.00 0.00; Zn 69: -1.56 0.69 0.44; Ga 42: 0.52 -1.00 -1.41; Ga 30: 1.69 0.82 1.75; O 121: 2.80 0.58 0.35; Ga 39: 0.42 2.83 -0.27; O 111: -0.88 -0.31 -2.47; O 86: 0.71 -0.57 2.51; O 78: 0.76 2.37 1.51; O 144: -2.71 -0.76 -0.28; O 165: -1.38 2.48 -0.32; O 80: 1.25 2.25 -1.81; O 145: 0.36 -2.72 -0.78; Zn 66: 3.17 -0.73 -0.99; Zn 56: -0.15 1.42 -2.99; O 77: -2.11 0.61 2.37; O 143: -1.20 -2.71 1.73; Ga 8: -2.65 -0.68 -2.15; Ga 14: -2.65 -2.37 0.61; Ga 24: -0.79 0.08 3.53; Ga 45: 0.20 -3.52 0.92; O 74: 1.39 -1.62 -3.26; O 132: 3.32 0.43 -2.64; Ga 12: 0.26 -2.57 -4.36", "about_this_form": ["In r²SCAN this form's highest filled level lies over the conduction edge or within 0.3 eV of it, so in a larger cell the band may take its electrons.", "The perfect film here is a lower form of the cell, to which the search for this defect led."], "electrons": "one more than O²⁻, OH⁻, H⁻ and H₂ need", "spin's_spread": {"r²SCAN": 0.041, "LAK": 0.039, "HSE06": 0.035}, "atom_with_the_most_spin_in_its_sphere": {"r²SCAN": "Ga 42", "LAK": "Ga 42", "HSE06": "Ga 42"}, "nuclei,_which_are_any_H_and_the_atoms_with_the_most_spin_or_contact_density": [{"nucleus": "¹H of atom 167", "neighbours_(and_how_many_O_each_metal_has)": "Zn at 1.76 Å (3 O), Ga at 1.80 Å (3 O); nearest O at 2.64 and 2.67 Å", "spin_in_s,_p_and_d": {"r²SCAN": "0.026 0.002 0.000", "LAK": "0.023 0.002 0.000", "HSE06": "0.024 0.002 0.000"}, "isotropic_coupling_MHz": {"r²SCAN": 105, "LAK": 91, "HSE06": 93}, "principal_values_MHz": {"r²SCAN": [99, 100, 115], "LAK": [85, 86, 102], "HSE06": [88, 88, 105]}}, {"nucleus": "⁶⁹Ga of atom 42", "neighbours": "O at 1.84, 1.89 and 2.14 Å; H at 1.80 Å; nearest metal Zn at 2.70 Å", "from_the_defect_Å": 1.8, "in_the_perfect_film": "O at 1.81, 1.83, 1.85 and 2.00 Å; nearest metal Zn at 2.97 Å", "moved_from_there_Å": 0.23, "spin_in_s,_p_and_d": {"r²SCAN": "0.119 0.095 0.006", "LAK": "0.126 0.100 0.005", "HSE06": "0.128 0.101 0.008"}, "isotropic_coupling_MHz": {"r²SCAN": 2345, "LAK": 2492, "HSE06": 2490}, "principal_values_MHz": {"r²SCAN": [2279, 2286, 2471], "LAK": [2419, 2427, 2630], "HSE06": [2419, 2427, 2624]}}, {"nucleus": "⁶⁷Zn of atom 66", "neighbours": "O at 1.91, 2.00 and 2.02 Å; nearest metal Ga at 2.70 Å", "from_the_defect_Å": 3.17, "in_the_perfect_film": "O at 1.85, 1.92 and 1.99 Å; nearest metal Ga at 3.04 Å", "moved_from_there_Å": 0.53, "spin_in_s,_p_and_d": {"r²SCAN": "0.034 0.040 0.019", "LAK": "0.033 0.041 0.019", "HSE06": "0.037 0.042 0.017"}, "isotropic_coupling_MHz": {"r²SCAN": 156, "LAK": 145, "HSE06": 161}, "principal_values_MHz": {"r²SCAN": [146, 150, 174], "LAK": [133, 137, 163], "HSE06": [150, 154, 179]}}, {"nucleus": "¹⁷O of atom 74", "neighbours_(and_how_many_O_each_metal_has)": "Ga at 1.84 Å (4 O), Ga at 1.85 Å (4 O), Ga at 2.14 Å (3 O)", "from_the_defect_Å": 3.83, "in_the_perfect_film": "Ga at 1.87 Å (4 O), Ga at 1.88 Å (4 O), Ga at 2.00 Å (4 O)", "moved_from_there_Å": 0.24, "spin_in_s,_p_and_d": {"r²SCAN": "0.011 0.038 0.000", "LAK": "0.011 0.041 0.000", "HSE06": "0.011 0.038 0.000"}, "isotropic_coupling_MHz": {"r²SCAN": -101, "LAK": -101, "HSE06": -103}, "principal_values_MHz": {"r²SCAN": [-93, -93, -116], "LAK": [-93, -93, -116], "HSE06": [-94, -95, -119]}}, {"nucleus": "¹⁷O of atom 145", "neighbours_(and_how_many_O_each_metal_has)": "Ga at 1.84 Å (3 O), Ga at 1.88 Å (4 O), Ga at 1.93 Å (5 O)", "from_the_defect_Å": 2.86, "in_the_perfect_film": "Ga at 1.81 Å (4 O), Ga at 1.89 Å (4 O), Ga at 1.95 Å (5 O)", "moved_from_there_Å": 0.16, "spin_in_s,_p_and_d": {"r²SCAN": "0.005 0.044 0.000", "LAK": "0.005 0.047 0.000", "HSE06": "0.005 0.043 0.000"}, "isotropic_coupling_MHz": {"r²SCAN": -43.0, "LAK": -44.7, "HSE06": -43.0}, "principal_values_MHz": {"r²SCAN": [-33.5, -33.8, -61.6], "LAK": [-35.3, -35.6, -63.2], "HSE06": [-33.6, -33.9, -61.4]}}, {"nucleus": "⁶⁷Zn of atom 69", "neighbours": "O at 1.95, 1.99 and 2.01 Å; H at 1.76 Å; nearest metal Ga at 3.00 Å", "from_the_defect_Å": 1.76, "in_the_perfect_film": "O at 1.94, 1.99, 2.01 and 2.02 Å; nearest metal Ga at 2.97 Å", "moved_from_there_Å": 0.08, "spin_in_s,_p_and_d": {"r²SCAN": "0.015 0.018 0.007", "LAK": "0.015 0.018 0.006", "HSE06": "0.015 0.018 0.005"}, "isotropic_coupling_MHz": {"r²SCAN": 66.2, "LAK": 63.2, "HSE06": 65.0}, "principal_values_MHz": {"r²SCAN": [61.7, 63.0, 73.8], "LAK": [58.9, 60.0, 70.7], "HSE06": [61.0, 61.9, 72.2]}}, {"nucleus": "⁶⁹Ga of atom 12", "neighbours": "O at 1.82, 1.82, 1.84 and 1.97 Å; nearest metal Zn at 3.06 Å", "from_the_defect_Å": 5.07, "in_the_perfect_film": "O at 1.82, 1.82, 1.88 and 1.96 Å; nearest metal Ga at 3.11 Å", "moved_from_there_Å": 0.1, "spin_in_s,_p_and_d": {"r²SCAN": "0.006 0.003 0.001", "LAK": "0.006 0.003 0.001", "HSE06": "0.005 0.004 0.001"}, "isotropic_coupling_MHz": {"r²SCAN": 127, "LAK": 114, "HSE06": 106}, "principal_values_MHz": {"r²SCAN": [124, 124, 133], "LAK": [111, 112, 121], "HSE06": [103, 103, 112]}}], "ESR_pattern's_standard_deviation_mT": {"whole": {"r²SCAN": 93.9, "LAK": 99.7, "HSE06": 99.6}, "without_the_nucleus_that_adds_most": {"r²SCAN": 5.7, "LAK": 5.1, "HSE06": 4.7}}, "run_times": ["r²SCAN single point with spin, and hyperfine couplings, in VASP (168 atoms): 1,754 s on 16 vCPUs (AMD EPYC).", "LAK single point with spin, and hyperfine couplings, in VASP (168 atoms): 1,455 s on 16 vCPUs (Intel Xeon).", "HSE06 single point with spin, and hyperfine couplings, in VASP (168 atoms): 3,717 s on 32 vCPUs (AMD EPYC)."]}